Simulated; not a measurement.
{"formula": "AgCuHgSiSe4", "space_group": "I-4", "property": "point defect", "of": {"defect": "Ag vacancy"}, "method": {"name": "r²SCAN supercell at one k-point, searched from several starting structures in PBEsol, corrected for its size, and set against HSE06's band edges", "program": "VASP 6.6.1, with our DFT code for the band edges and the permittivity, and pydefect 0.10.1 for the correction", "known_error": "This sort of defect wasn't checked systematically, but donors' levels deeper than 0.1 eV were 0.4 eV from measured ones on average, and anion vacancies' 0.6 eV; formation energies were 0.5 eV off for Schottky and Frenkel pairs, nearly all in halides, and a like calculation of neutral oxygen vacancies was 0.8 eV off."}, "notes": ["The remaining notes are on the crystal's structure and ground state.", "r²SCAN puts Cu's and Ag's filled d levels too high, so such a compound's gap is typically 0.6 to 1.1 eV too narrow, and can close."], "caution": "Some of these results are doubtful; see the notes after them.", "structure": {"cell": {"a": 5.864, "c": 11.209}, "sites": [["Ag", "2a", 0, 0, 0], ["Cu", "2b", 0, 0, 0.5], ["Hg", "2c", 0, 0.5, 0.25], ["Si", "2d", 0, 0.5, 0.75], ["Se", "8g", 0.2034, 0.2641, 0.6251]], "relaxed_in": "r²SCAN", "starting_structure": "a calculated one from the Open Quantum Materials Database"}, "values": {"host_band_gap_eV": 0.85, "stable_charges": [0, -1], "transition_levels": [{"charges": "0/-1", "above_valence_band_eV": 0.04, "below_conduction_band_eV": 0.81, "kind": "shallow acceptor"}], "formation_energy_with_fermi_level_at_valence_band_top_eV": {"0": 0.81, "-1": 0.85}, "formation_energy_with_fermi_level_in_mid_gap_eV": 0.42, "growth_for_these_energies": {"favours_the_defect": "most", "chemical_potentials_from_elements_at_0_K_eV": {"Ag": -0.03}, "in_equilibrium_with": ["the phases into which the crystal would decompose, in its place", "solid SiSe₂ from the Materials Project", "solid Ag₈SiSe₆ from Alexandria", "solid Hg₂SiSe₄ (structure by analogy)", "solid Cu₃SiSe₄ from OQMD"]}, "opposite_growth": {"chemical_potentials_from_elements_at_0_K_eV": {"Ag": 0.0}, "in_equilibrium_with": ["the phases into which the crystal would decompose, in its place", "elemental Hg", "solid SiSe₂ from the Materials Project", "solid Ag₈SiSe₆ from Alexandria", "solid Cu₂HgSiSe₄ from the Materials Project"], "adds_to_formation_energy_eV": 0.03}}, "ground_state": {"method": "r²SCAN", "program": "our DFT code", "energy_above_hull_meV_per_atom": 8, "magnetic_order": "none"}, "notes_on_the_results": {"notes": ["Charges from +1 to −1 were calculated, in a supercell of 48 atoms whose images lie 10.8 Å apart. There, at one mean-value k-point, away from Γ, VASP relaxed six defect structures with PBEsol, and then, with r²SCAN, the best at each charge that the defect held. A relaxation stops, often at its first step in the second functional, once it is predicted to gain under 4 meV more in the first or 8 meV in the second, and that gain is counted. One that runs out of steps may have up to 50 meV left. The size correction (after Kumagai and Oba) uses a static permittivity of 11.9 to 18.4 by axis, from our DFT code's perturbation theory with r²SCAN. That functional gives this crystal a direct gap of only 0.17 eV, so the permittivity is a rough one, from a coarse k-mesh that avoids the points of high symmetry.", "Aligned by the mean electrostatic potential, HSE06's valence-band top lies 0.51 eV below r²SCAN's, and its conduction-band bottom 0.17 eV above r²SCAN's, whose gap is 0.17 eV with the supercell's settings. These values leave out spin–orbit coupling, which narrows the ground state's gap by 0.04 eV. Unless it is said below, a deep level stays put while those edges move, so its depth changes by that edge's shift.", "The level (0/−1) is shallow: no deeper state of its hole was found by a search that began in PBEsol, and a hydrogen-like model with a calculated band mass of 0.66 free-electron masses binds it by roughly 0.036 eV.", "At a charge of −1, its 4 nearest Se (at first 2.63 Å away) move about 0.2 Å inwards.", "These energies put the crystal 8 meV per atom above its competing phases of other formulas, which is within the functional's error, so it is taken as level with them, which narrows the chemical potentials' range or fixes them."]}, "run_times": {"this_property": ["Our DFT code, r²SCAN single point (8 atoms, 4×4×4 k-mesh): 10 s on 4 vCPUs (AMD EPYC).", "Our DFT code, HSE06 single point with band energies, 2 runs (8 atoms, 75 k-points): 58 s (bands at 2 k-points) and 87 s (bands at 3 k-points) on 16 vCPUs (AMD EPYC).", "Our DFT code, HSE06 single point (8 atoms, 75 k-points): 43 s on 16 vCPUs (AMD EPYC).", "Our DFT code, r²SCAN single point with band energies (8 atoms, 5×5×5 k-mesh, bands at 4 k-points): 13 s on 4 vCPUs (AMD EPYC).", "Our DFT code, r²SCAN DFPT permittivity and Born charges with their ground state (8 atoms, 4×4×4 k-mesh): 3.9 min on 16 vCPUs (AMD EPYC).", "Our DFT code, r²SCAN DFPT Γ-point phonons with their ground state (8 atoms, 4×4×4 k-mesh): 9.1 min on 16 vCPUs (AMD EPYC).", "pydefect, finite-size charge corrections, 5 runs: 2 to 3 s each on 4 vCPUs (AMD EPYC), summing to 11 s.", "Its runs, timed or not, include those on the perfect crystal, and any on an element, but not those behind its hull of competing phases."]}}